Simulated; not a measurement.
{"formula": "RbTlPdCl4", "space_group": "Pmmm", "property": "refractive index and optical absorption", "method": {"name": "r²SCAN+rVV10 by independent particles, moved to HSE06's gap, without excitons, local fields, phonons or spin–orbit coupling", "program": "dft", "known_error": "In our tests on 54 crystals with direct gaps over 1.2 eV, it missed the refractive index measured below the gap by 3% on average, while Abbe numbers were about a quarter too high, and absorption near the edge was often only half the measured."}, "notes": ["If p, d or f levels of Tl form a band edge, spin–orbit coupling mixes them, which can brighten a weak or forbidden transition, though not one that parity forbids, and can shrink the spread between polarisations.", "If this gap lies between the filled and the empty d levels of Pd, excitations within that shell can absorb light far below it.", "The onsets share the error of HSE06's gap. We have no test on such crystals, and in our tests on nine compounds of Pd, Pt or Ir without moments, none an oxide, fluoride or chloride, HSE06 missed the measured gap by 0.3 eV on average, either way.", "In our tests on five halides of Tl or Pb, HSE06's gap with the coupling was 0.4 to 1.0 eV narrower than the measured one.", "Coordinates of k are in the reciprocal axes of the conventional cell.", "The remaining notes are on the crystal's structure and ground state.", "In our tests on compounds of Rh, Ir, Pd, Pt or Au with oxygen or a halogen, the gap in r²SCAN+rVV10 was typically 30 to 50% narrower than HSE06's, which may itself be too wide."], "structure": {"cell": {"a": 4.202, "b": 7.068, "c": 7.192}, "sites": [["Rb", "1a", 0, 0, 0], ["Tl", "1g", 0, 0.5, 0.5], ["Pd", "1d", 0.5, 0, 0.5], ["Cl", "4v", 0.5, 0.232, 0.2725]], "relaxed_in": "r²SCAN+rVV10", "starting_structure": "a calculated one from the Open Quantum Materials Database"}, "values": {"refractive_index_at_long_wavelengths": 1.85, "electronic_permittivity": 3.41, "refractive_index_at_589_nm": 1.9, "refractive_index_at_589_nm_by_polarisation": {"along a": 1.77, "along b": 1.97, "along c": 1.94}, "birefringence_at_long_wavelengths": 0.175, "birefringence_at_589_nm": 0.206, "abbe_number": 23, "onset_of_direct_absorption_at_1_per_μm_eV": 4.22, "onset_above_band_gap_eV": 1.55, "onset_of_direct_absorption_at_10_per_μm_eV": 4.4, "direct_absorption_at_589_nm_per_μm": 0, "efficiency_of_an_ideal_solar_cell_0.5_μm_thick_by_direct_absorption_percent": 0.7}, "ground_state": {"method": "r²SCAN+rVV10", "program": "dft", "energy_above_hull_meV_per_atom": 12, "magnetic_order": "none"}, "notes_on_the_results": {"notes": ["Every transition is moved up by 1.10 eV, which makes the least direct gap 2.80 eV, as in HSE06. The band gap in HSE06 is 2.68 eV, and without phonons nothing is absorbed between the two.", "The transition across r²SCAN+rVV10's least direct gap, at a point near k = (0.21, 0.5, 0.5), is forbidden or nearly so: its Kane energy 2|p|²/m is under 0.01 eV. The first transition at that point whose mean Kane energy is 1 eV or more lies 2.58 eV higher.", "Direct absorption that is under 1 per μm, but can still matter in a thick piece, begins at the least direct gap of 2.80 eV.", "Some polarisation reaches 1 per μm at 3.79 eV, and at 5.72 eV all of them do, a spread of 1.93 eV. By axis, it is first reached at 5.72 eV along a, 4.27 eV along b and 3.79 eV along c.", "Up to 10 eV, the mean ε₂, smoothed by 0.1 eV, has peaks of 2.0 at 4.8 eV, 3.6 at 5.8 eV, 4.1 at 6.4 eV and 4.1 at 7.5 eV.", "Sunlight (AM1.5G) offers 4.2 mA/cm² above the band gap of 2.68 eV, of which a film 500 nm thick on a mirror, with no reflection at its front, absorbs 0.3 by direct transitions. With only the radiative loss of a perfect absorber with that gap, a film's efficiency would be 0.7%."]}, "run_times": {"this_property": ["HSE06 single point with band energies (7 atoms, 54 k-points, bands at 9 k-points): 21 s on 16 vCPUs (Intel Xeon).", "r²SCAN+rVV10 single point with independent-particle optics (7 atoms, 72 k-points, 36-point k-mesh for the optics, 77 bands, k·p interpolation between the k-points): 62 s on 4 vCPUs (Intel Xeon).", "r²SCAN+rVV10 single point with independent-particle optics (7 atoms, 72 k-points, 1 k-point for the optics, 19 empty bands): 21 s on 4 vCPUs (Intel Xeon).", "Together these used 11 vCPU-minutes."]}}